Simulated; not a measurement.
{"formula": "SrAl4O7", "space_group": "C2/c", "property": "quasiparticle band gap", "method": {"name": "G₀W₀ from r²SCAN, without phonons or spin–orbit coupling, but for the values that name the coupling", "program": "dft", "known_error": "In our tests on 25 oxides such as SnO₂, CaO and LaAlO₃, G₀W₀ from r²SCAN missed 12 measured band gaps by 0.4 eV on average, either way, and lay 0.3 above 13 edges of absorption."}, "notes": ["For the gap with spin–orbit coupling, each band edge is moved as the coupling moves it in r²SCAN.", "Excitons absorb light below this gap: by some tens of meV in a covalent semiconductor, by up to several tenths of an eV in an oxide, and by 1 to 4 eV where molecular ions or separate groups, such as NO₂⁻ or VO₄³⁻, hold them.", "The DFT code gives the quasiparticle levels, and our own scripts extrapolate them in plane waves and k-points and interpolate them onto a denser mesh of k-points.", "Coordinates of k are in the reciprocal axes of the conventional cell."], "caution": "Some of these results are doubtful; see the notes after them.", "values": {"band_gap_eV": 6.96, "gap_type": "direct, or nearly so", "valence_top_at": "Γ", "conduction_bottom_at": "Γ", "least_direct_gap_eV": 6.96, "numerical_error_eV": 0.1, "quasiparticle_weight_at_valence_top": 0.8, "quasiparticle_weight_at_conduction_bottom": 0.87, "gap_between_the_same_states_in_r²SCAN_eV": 4.47, "gap_between_the_same_states_with_bare_exchange_eV": 13.8, "band_gap_with_spin_orbit_eV": 6.96, "least_direct_gap_with_spin_orbit_eV": 6.96}, "measured": ["Measured on SrAl4O7 (C2/c): optical gap 5.11 eV (powder, doped with 15% Dy3+, combustion synthesis, UV absorption)."], "structure": {"cell": {"a": 13.059, "b": 9.03, "c": 5.549, "beta": 106.18}, "sites": [["Sr", "4e", 0, 0.1894, 0.25], ["Al", "8f", 0.1215, 0.4402, 0.7654], ["Al", "8f", 0.1685, 0.0867, 0.7942], ["O", "4e", 0, 0.475, 0.25], ["O", "8f", 0.119, 0.0377, 0.045], ["O", "8f", 0.1249, 0.259, 0.6704], ["O", "8f", 0.1903, 0.445, 0.0971]], "relaxed_in": "r²SCAN", "starting_structure": "a measured one from the Crystallography Open Database"}, "ground_state": {"method": "r²SCAN", "program": "dft", "energy_above_hull_meV_per_atom": 13, "band_gap_eV": 4.47, "magnetic_order": "none"}, "notes_on_the_results": {"notes": ["Other k-points, in another valley or along a flat band, lie so near an edge in energy that whether the gap is direct is too close to tell. Taken at face value, the valence band is 0.02 eV lower at the zone-boundary point k = (0.5, 0.5, 0) than at Γ.", "On 24 k-points, with the screening and the empty bands cut off at 100 eV, G₀W₀'s gap is an unconverged 6.33 eV. Extrapolating the mesh, from 12 and 24 points, changes that by −0.01 eV. Extrapolating the basis, by runs with harder PAW files and cutoffs of up to 260 eV on a coarser mesh, and by a remainder that is fitted to higher cutoffs in small cells, changes it by +0.64 eV. The numerical error is about ±0.10 eV, mostly from the basis.", "Spin–orbit coupling changes r²SCAN's gap by under 0.02 eV."]}, "run_times": {"this_property": ["G₀W₀@r²SCAN quasiparticle energies with their ground state, 4 runs (24 atoms): from 8 s (2 k-points, 778 bands, 100 eV screening cutoff) to 36 s (2 k-points, 1,608 bands, 165 eV screening cutoff) on 4 vCPUs (AMD EPYC), summing to 87 s.", "G₀W₀@r²SCAN quasiparticle energies with their ground state, 2 runs (24 atoms): 18 s (24 k-points, 778 bands, 100 eV screening cutoff) and 59 s (2 k-points, 3,087 bands, 260 eV screening cutoff) on 16 vCPUs.", "r²SCAN single point with band energies (24 atoms, 32 k-points, bands at 9 k-points): 7 s on 4 vCPUs (AMD EPYC 9R05).", "r²SCAN+SOC single point with band energies (24 atoms, 32 k-points, with a search for the band edges over many further k-points): 20 s on 16 vCPUs (AMD EPYC).", "Together these used 32 vCPU-minutes."]}}